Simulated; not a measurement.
{"formula": "LaCeI4", "space_group": "P2/m", "property": "band gap", "method": {"name": "HSE06, without phonons or spin–orbit coupling", "program": "dft", "known_error": "In our tests HSE06 left no gap in two magnets that are measured to have one of about 1 eV or more."}, "notes": ["The calculation keeps the crystal's symmetry, so it could miss a gap that needs orbitals or charges to order, or atoms to pair.", "The remaining notes are on the crystal's structure and ground state.", "r²SCAN leaves the 4f electron of trivalent Ce at the Fermi level, which can make an insulator a metal. A partly filled 4f shell has several states in r²SCAN, and a calculation can end in one that is up to 0.1 eV per atom above the lowest.", "Without a U, r²SCAN+rVV10 can turn an insulating oxide or halide with moments into a metal.", "r²SCAN+rVV10 can give a metal moments that are too large, or that the real one lacks, and can choose the wrong order."], "caution": "Some of these results are doubtful; see the notes after them.", "values": {"band_gap_eV": 0.0}, "structure": {"cell": {"a": 7.362, "b": 4.334, "c": 7.486, "beta": 89.52}, "sites": [["La", "1a", 0, 0, 0], ["Ce", "1e", 0.5, 0.5, 0], ["I", "2m", 0.3355, 0, 0.2752], ["I", "2n", 0.168, 0.5, 0.7228]], "relaxed_in": "r²SCAN+rVV10", "starting_structure": "a calculated one from the Alexandria database"}, "ground_state": {"method": "r²SCAN+rVV10", "program": "dft", "energy_above_hull_meV_per_atom": 66, "band_gap_eV": 0.0, "band_gap_with_spin_orbit_eV": 0.0, "magnetic_order": "antiferromagnetic"}, "notes_on_the_results": {"notes": ["HSE06's state is the lower of two that were found with the d or f orbitals filled differently, by 1 meV per atom.", "The remaining notes are on the crystal's structure and ground state.", "Against the structure on which the magnetic orders were first compared, the lowest one's relaxation strains the crystal by up to 3.4%."]}, "run_times": {"this_property": ["HSE06 single point with band energies, 2 runs (12 atoms, 32 k-points, bands at 4 k-points, spin-polarised): 3.9 to 19 min each on 32 vCPUs (AMD EPYC).", "PBEsol+U single point, 3 runs (12 atoms, 9 k-points, spin-polarised): 7 to 43 s each on 4 vCPUs (AMD EPYC), summing to 75 s.", "PBEsol+U search for the lowest filling of the orbitals (12 atoms, 9 k-points, spin-polarised, light settings): 27 s on 4 vCPUs (AMD EPYC).", "Together these used 13 vCPU-hours."]}}